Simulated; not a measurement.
{"formula": "KTl2NpF8", "space_group": "I-4m2", "property": "refractive index and optical absorption", "method": {"name": "r²SCAN by independent particles, moved to HSE06's gap, without excitons, local fields, phonons or spin–orbit coupling", "program": "dft", "known_error": "We have no test on magnets, and in our tests on 54 other crystals with direct gaps over 1.2 eV, it missed the refractive index measured below the gap by 3% on average."}, "notes": ["Spin–orbit coupling, which is left out, splits a partly filled f shell, and may change the gap and this spectrum markedly.", "The onsets share the error of HSE06's gap. We have no test on such magnets, and in our tests on four magnetic dioxides of actinides HSE06 missed the measured gap by 0.3 eV on average.", "Coordinates of k are in the reciprocal axes of the conventional cell.", "The remaining notes are on the crystal's structure and ground state.", "A partly filled 5f shell has several states in r²SCAN, and a calculation can end in one that is up to 0.1 eV per atom above the lowest, with another gap and another ranking of the magnetic orders.", "The ground state's moments on neptunium are the spins alone, without the orbital moments that spin–orbit coupling brings. The real moments on neptunium, and their order, may be quite different, or they may vanish.", "r²SCAN puts the filled 5f levels of neptunium too high and the empty ones too low, so the real gap may be much wider than r²SCAN's, as it was by 1.5 to 2 eV in our tests of three dioxides.", "r²SCAN can choose the wrong magnetic order, or give one to a crystal that really has none."], "caution": "Some of these results are doubtful; see the notes after them.", "values": {"refractive_index_at_long_wavelengths": 1.79, "electronic_permittivity": 3.21, "refractive_index_at_589_nm": 2.06, "refractive_index_at_589_nm_by_polarisation": {"across c": 2.03, "along c": 2.14}, "birefringence_at_long_wavelengths": 0.033, "birefringence_at_589_nm": 0.121, "abbe_number": null, "onset_of_direct_absorption_at_1_per_μm_eV": 2.05, "onset_above_band_gap_eV": 0.05, "onset_of_direct_absorption_at_10_per_μm_eV": 2.95, "direct_absorption_at_589_nm_per_μm": 5.8, "efficiency_of_an_ideal_solar_cell_0.5_μm_thick_by_direct_absorption_percent": 20.7}, "structure": {"cell": {"a": 6.09, "c": 11.82}, "sites": [["K", "2a", 0, 0, 0], ["Tl", "2b", 0, 0, 0.5], ["Tl", "2c", 0, 0.5, 0.25], ["Np", "2d", 0, 0.5, 0.75], ["F", "16j", 0.2057, 0.2903, 0.8577]], "relaxed_in": "r²SCAN", "starting_structure": "a calculated one from the Alexandria database"}, "ground_state": {"method": "r²SCAN", "program": "dft", "energy_above_hull_meV_per_atom": 51, "magnetic_order": "ferromagnetic", "kind_of_order_is_decided_in_this_method": false}, "notes_on_the_results": {"notes": ["Every transition is moved up by 1.46 eV, which makes the least direct gap 2.05 eV, as in HSE06. The band gap in HSE06 is 2.00 eV, and without phonons nothing is absorbed between the two.", "The transition across r²SCAN's least direct gap, at a point near k = (0.34, 0, 0), is weak: its Kane energy 2|p|²/m is 0.03 eV, as a mean over polarisations (0.04 across c and 0.00 along c). No transition at that point up to 3.0 eV higher has a mean Kane energy of 1 eV.", "The polarisations' onsets lie close together: their spread, from where one reaches 1 per μm to where all do, is 0.04 eV.", "Up to 9 eV, the mean ε₂, smoothed by 0.1 eV, has 8 peaks, of which the lowest in energy and the most prominent are 0.87 at 2.2 eV, 1.3 at 4.2 eV, 2.8 at 7.3 eV and 4.2 at 8.8 eV.", "Light of 589 nm lies above the direct gap, so the index there is the real part of a complex one, which we haven't tested and which can change fast with the wavelength. The mean index rises by 0.0081 from 656 to 486 nm, for an Abbe number of 128.7, which doesn't count, since the crystal absorbs at or near those wavelengths.", "Sunlight (AM1.5G) offers 14.6 mA/cm² above the band gap of 2.00 eV, of which a film 500 nm thick on a mirror, with no reflection at its front, absorbs 13.3. With only the radiative loss of a perfect absorber with that gap, a film's efficiency would be 20.7%. That is as uncertain as the absorption near the edge.", "The shift exceeds the gap that it corrects, so the strength of the absorption near the edge is uncertain. Where that absorption is strong, the index is uncertain too, even at long wavelengths. In a magnet one shift for all transitions is crude, and those within an ion's own shell, which colour many such crystals, are missing. Its magnetic order, with its orbitals, has less symmetry than the given structure, and so adds to any difference between polarisations. Domains, or warmth, would average that part out. With Tl and Np, spin–orbit coupling could lower the edge by anything from almost nothing to about 1.2 eV, and no value from this spectrum is corrected for that. If p, d or f levels of Tl and Np form a band edge, spin–orbit coupling mixes them, which can brighten a weak or forbidden transition, though not one that parity forbids. r²SCAN misplaces the f levels of Np, so the transitions from or to them are unreliable.", "The order of its spins splits polarisations that the given structure makes alike, so the spread of the onsets is unsure, and the birefringence may owe something to that order.", "The remaining notes are on the crystal's structure and ground state.", "The magnetic order is undecided, since the lowest states are too close to rank with confidence.", "A distortion to a lower symmetry strains the crystal by up to 0.2%, which is averaged out in the structure that is given."]}, "run_times": {"this_property": ["HSE06 single point with band energies, 3 runs (12 atoms, 32 k-points, spin-polarised): from 2.8 min (bands at 5 k-points) to 4.2 min (bands at 1 k-point) on 16 vCPUs (Intel Xeon), summing to 10 min.", "PBEsol+U single point, 2 runs (12 atoms, 16 k-points, spin-polarised): 17 to 19 s each on 4 vCPUs (Intel Xeon).", "PBEsol+U search for the lowest filling of the orbitals (12 atoms, 16 k-points, spin-polarised, light settings): 34 s on 4 vCPUs (Intel Xeon).", "r²SCAN single point with independent-particle optics, 2 runs (12 atoms, 200 k-points, spin-polarised): 22 s (1 k-point for the optics, 29 empty bands) and 3.5 min (56 empty bands, k·p interpolation between the k-points) on 16 vCPUs.", "Together these used 3.8 vCPU-hours."]}}